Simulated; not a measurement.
{"formula": "KSi2P3", "space_group": "C2/c", "property": "point defect", "of": {"defect": "O on P's site", "site": ["P", "8f", 0.1719, 0.0624, 0.9364]}, "method": {"name": "r²SCAN supercell at one k-point, searched from several starting structures in PBEsol, corrected for its size, and set against HSE06's band edges", "program": "VASP 6.6.1, with our DFT code for the band edges and the permittivity, and pydefect 0.10.1 for the correction", "known_error": "Twenty donors' levels were 0.15 eV from measured ones on average, but the seven deeper than 0.1 eV were 0.4 off and the worst 1.4; formation energies were 0.5 eV off for Schottky and Frenkel pairs, nearly all in halides, and a like calculation of neutral oxygen vacancies was 0.8 eV off."}, "notes": ["O₂ is taken as no richer than at 1000 K and 1 bar, and all else is at 0 K.", "Only the nearest neighbours are listed, so longer bonds may be left out.", "The remaining notes are on the crystal's structure and ground state.", "The gap in r²SCAN is typically 20 to 30% too narrow, by our tests."], "values": {"host_band_gap_eV": 1.68, "stable_charges": [1, 0], "transition_levels": [{"charges": "+1/0", "above_valence_band_eV": 1.64, "below_conduction_band_eV": 0.04, "kind": "shallow donor"}], "formation_energy_with_fermi_level_at_valence_band_top_eV": {"+1": 0.34, "0": 1.98, "-1": 4.13}, "formation_energy_with_fermi_level_in_mid_gap_eV": 1.19, "growth_for_these_energies": {"favours_the_defect": "most", "chemical_potentials_from_elements_at_0_K_eV": {"O": -4.55, "P": -0.56}, "in_equilibrium_with": ["elemental Si", "solid K₂SiP₂ from the Materials Project", "solid K₂Si₄O₉ from the Materials Project"]}}, "structure": {"cell": {"a": 10.17, "b": 10.169, "c": 21.15, "beta": 96.91}, "sites": [["K", "8f", 0.0791, 0.1877, 0.0678], ["K", "8f", 0.1703, 0.4371, 0.432], ["Si", "4e", 0, 0.0605, 0.25], ["Si", "4e", 0, 0.5643, 0.25], ["Si", "8f", 0.0311, 0.1876, 0.874], ["Si", "8f", 0.2191, 0.4376, 0.6265], ["Si", "8f", 0.2481, 0.1876, 0.75], ["P", "8f", 0.0786, 0.3129, 0.5637], ["P", "8f", 0.1019, 0.4306, 0.185], ["P", "8f", 0.1155, 0.0554, 0.6838], ["P", "8f", 0.1345, 0.1942, 0.3151], ["P", "8f", 0.1487, 0.3197, 0.8162], ["P", "8f", 0.1719, 0.0624, 0.9364]], "relaxed_in": "r²SCAN", "starting_structure": "a measured one from the Crystallography Open Database"}, "ground_state": {"method": "r²SCAN", "program": "our DFT code", "energy_above_hull_meV_per_atom": 0, "magnetic_order": "none"}, "notes_on_the_results": {"notes": ["Charges from +1 to −1 were calculated, in a supercell of 96 atoms whose images lie 10.2 Å apart. There, at one mean-value k-point, away from Γ, VASP relaxed twelve defect structures with PBEsol, and then, with r²SCAN, the best at each charge that the defect held. A relaxation stops, often at its first step in the second functional, once it is predicted to gain under 4 meV more in the first or 8 meV in the second, and that gain is counted. One that runs out of steps may have up to 50 meV left. The size correction (after Kumagai and Oba) uses a static permittivity of 8.9 to 11.3 by axis. Of three sites it is on the one that is lowest at a charge of +1, by 0.78 and 0.89 eV in PBEsol. Its other charges were started only there, and on another site its levels may differ. Of the six sites that P has, only three were calculated.", "Aligned by the mean electrostatic potential, HSE06's valence-band top lies 0.31 eV below r²SCAN's, and its conduction-band bottom 0.13 eV above r²SCAN's, whose gap is 1.24 eV with the supercell's settings. Unless it is said below, a deep level stays put while those edges move, so its depth changes by that edge's shift.", "The level (+1/0) is shallow: no deeper state of its electron was found by a search that began in PBEsol, and a hydrogen-like model with a calculated band mass of 0.34 free-electron masses binds it by roughly 0.043 eV. No negative state was found to be stable in the gap (though the crossing (+1/−1) lies only 0.21 eV inside the conduction band).", "At a charge of +1, it has 2 Si at 1.74 Å, where P had 2 Si at 2.23 Å, and lies 0.7 Å off the site.", "At a charge of −1 it or the atoms near it can rearrange, but the best such structure that was found misses being stable by 0.46 eV where it comes nearest: it has 1 Si at 1.60 Å, where P had 2 Si at 2.23 Å (of which 1 Si is now 3.79 Å away), and lies 0.6 Å off the site, and one Si atom has moved 1.1 Å away from the defect's site."]}, "run_times": {"this_property": ["Our DFT code, r²SCAN single point (48 atoms, 15 k-points): 9 s on 16 vCPUs (AMD EPYC).", "Our DFT code, HSE06 single point with band energies (48 atoms, 9 k-points, bands at 1 k-point): 3.2 min on 32 vCPUs (Intel Xeon).", "Our DFT code, r²SCAN single point with band energies (48 atoms, 18 k-points, bands at 4 k-points): 28 s on 4 vCPUs (Intel Xeon 6975P-C).", "Our DFT code, r²SCAN DFPT Γ-point phonons, permittivity and Born charges with their ground state (48 atoms, 24 k-points, further k-points of its own for the field's response): 5.1 min on 16 vCPUs (AMD EPYC).", "pydefect, finite-size charge corrections, 12 runs: 2 to 4 s each on 4 vCPUs (AMD EPYC), summing to 28 s.", "Its runs, timed or not, include those on the perfect crystal, and any on an element, but not those behind its hull of competing phases."]}}